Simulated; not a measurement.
{"series": "The resistance of grain boundaries in ZrN (rock salt): symmetric tilt about [1-10]", "what_changes": "the tilt angle, which is 0° on (001). A member keeps its usual name, which may be another description of the same boundary.", "about": "These values are gathered from the members' own records, and the series may have further members that aren't given here. A pair of members is compared in the methods that have both. The methods disagree on it if two put it in opposite orders, each by more than any stated margin, and it's otherwise too close to tell if one is within that margin. Signs are counted likewise. A percentage is null where the mean size is within the margin. Agreement between methods doesn't show that they're right.", "quantities": [{"quantity": "the specific resistance at 300 K, in fΩ m²", "methods_and_checks": [{"for": ["Σ83 (119)[1-10] symmetric tilt boundary, at 17.9°", "Σ51 (117)[1-10] symmetric tilt boundary, at 22.8°", "Σ11 (113)[1-10] symmetric tilt boundary, at 50.5°", "Σ67 (337)[1-10] symmetric tilt boundary, at 62.4°", "Σ3 (112)[1-10] symmetric tilt boundary, at 70.5°", "Σ43 (335)[1-10] symmetric tilt boundary, at 80.6°", "Σ17 (223)[1-10] symmetric tilt boundary, at 86.6°", "Σ3 (111)[1-10] symmetric tilt boundary, at 109.5°", "Σ11 (332)[1-10] symmetric tilt boundary, at 129.5°", "Σ59 (553)[1-10] symmetric tilt boundary, at 134.0°", "Σ9 (221)[1-10] symmetric tilt boundary, at 141.1°", "Σ19 (331)[1-10] symmetric tilt boundary, at 153.5°", "Σ51 (551)[1-10] symmetric tilt boundary, at 163.9°"], "about": "Landauer transmission from plane-wave DFT, in r²SCAN, PBEsol and LAK (the meta-GGA of Lebeda, Aschebrock and Kümmel), across one flat, ordered boundary that r²SCAN relaxed from potentials' proposals. The resistance leaves out the perfect crystals' ballistic one. We found no usable measurement of the resistance of a boundary or fault in such a compound. On elemental metals' clean boundaries this method missed its lab check, as in earlier studies, since real polycrystals resisted up to several times as much."}, {"for": ["Σ9 (114)[1-10] symmetric tilt boundary, at 38.9°"], "about": "Landauer transmission from plane-wave DFT, in r²SCAN, PBEsol and LDA, across one flat, ordered boundary that r²SCAN relaxed from potentials' proposals. The resistance leaves out the perfect crystals' ballistic one. We found no usable measurement of the resistance of a boundary or fault in such a compound. On elemental metals' clean boundaries this method missed its lab check, as in earlier studies, since real polycrystals resisted up to several times as much."}], "members": [{"member": "Σ83 (119)[1-10] symmetric tilt boundary, at 17.9°", "note": "In the transmission's longer slab r²SCAN leaves a force of 0.26 eV/Å on a relaxed atom.", "r²SCAN": 1.68, "PBEsol": 1.67, "LAK": 1.69}, {"member": "Σ51 (117)[1-10] symmetric tilt boundary, at 22.8°", "note": "In the transmission's longer slab r²SCAN leaves a force of 0.21 eV/Å on a relaxed atom.", "r²SCAN": 1.47, "PBEsol": 1.42, "LAK": 1.49}, {"member": "Σ9 (114)[1-10] symmetric tilt boundary, at 38.9°", "note": "In PBEsol and LDA: the program warned of lost moment. In the transmission's longer slab r²SCAN leaves a force of 0.33 eV/Å on a relaxed atom.", "r²SCAN": 3.13, "PBEsol": 2.54, "LDA": 2.47}, {"member": "Σ11 (113)[1-10] symmetric tilt boundary, at 50.5°", "note": "In the transmission's longer slab r²SCAN leaves a force of 0.23 eV/Å on a relaxed atom.", "r²SCAN": 4.95, "PBEsol": 4.43, "LAK": 5.24}, {"member": "Σ67 (337)[1-10] symmetric tilt boundary, at 62.4°", "note": "Few or none of the search's random starts led straight to this form, so a lower one may well exist. In the transmission's longer slab r²SCAN leaves a force of 0.24 eV/Å on a relaxed atom.", "r²SCAN": 2.14, "PBEsol": 2.0, "LAK": 2.2}, {"member": "Σ3 (112)[1-10] symmetric tilt boundary, at 70.5°", "r²SCAN": 1.51, "PBEsol": 1.47, "LAK": 1.55}, {"member": "Σ43 (335)[1-10] symmetric tilt boundary, at 80.6°", "r²SCAN": 1.38, "PBEsol": 1.3, "LAK": 1.43}, {"member": "Σ17 (223)[1-10] symmetric tilt boundary, at 86.6°", "note": "In the transmission's longer slab r²SCAN leaves a force of 0.15 eV/Å on a relaxed atom.", "r²SCAN": 2.96, "PBEsol": 2.61, "LAK": 3.16}, {"member": "Σ3 (111)[1-10] symmetric tilt boundary, at 109.5°", "note": "In the transmission's longer slab r²SCAN leaves a force of 0.26 eV/Å on a relaxed atom.", "r²SCAN": 0.688, "PBEsol": 0.597, "LAK": 0.737}, {"member": "Σ11 (332)[1-10] symmetric tilt boundary, at 129.5°", "note": "Few or none of the search's random starts led straight to this form, so a lower one may well exist. In the transmission's longer slab r²SCAN leaves a force of 0.19 eV/Å on a relaxed atom.", "r²SCAN": 1.47, "PBEsol": 1.37, "LAK": 1.53}, {"member": "Σ59 (553)[1-10] symmetric tilt boundary, at 134.0°", "note": "In the transmission's longer slab r²SCAN leaves a force of 0.19 eV/Å on a relaxed atom.", "r²SCAN": 1.87, "PBEsol": 1.72, "LAK": 1.94}, {"member": "Σ9 (221)[1-10] symmetric tilt boundary, at 141.1°", "note": "In the transmission's longer slab r²SCAN leaves a force of 0.13 eV/Å on a relaxed atom.", "r²SCAN": 1.75, "PBEsol": 1.64, "LAK": 1.81}, {"member": "Σ19 (331)[1-10] symmetric tilt boundary, at 153.5°", "note": "In the transmission's longer slab r²SCAN leaves a force of 0.23 eV/Å on a relaxed atom.", "r²SCAN": 1.12, "PBEsol": 1.11, "LAK": 1.14}, {"member": "Σ51 (551)[1-10] symmetric tilt boundary, at 163.9°", "note": "In the transmission's longer slab r²SCAN leaves a force of 0.34 eV/Å on a relaxed atom.", "r²SCAN": 0.644, "PBEsol": 0.634, "LAK": 0.643}], "agreement": {"margin": 0.02, "all methods": {"on_each_member's_sign": {"agree": 14, "disagree": 0}, "on_each_pair's_order": {"agree": 86, "disagree": 4, "too_close_to_tell": 1}}, "PBEsol against r²SCAN": {"on_each_member's_sign": {"agree": 14, "disagree": 0}, "on_each_pair's_order": {"agree": 87, "disagree": 3, "too_close_to_tell": 1}, "mean_difference": -0.161, "mean_absolute_difference_as_percent_of_the_mean_size": 8.4, "mean_absolute_difference_in_changes_between_members_as_percent_of_their_mean_size": 16.3}, "LAK against r²SCAN": {"on_each_member's_sign": {"agree": 13, "disagree": 0}, "on_each_pair's_order": {"agree": 76, "disagree": 0, "too_close_to_tell": 2}, "mean_difference": 0.0714, "mean_absolute_difference_as_percent_of_the_mean_size": 3.9, "mean_absolute_difference_in_changes_between_members_as_percent_of_their_mean_size": 7.0}}}]}